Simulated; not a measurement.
{"formula": "LaCuIn", "space_group": "P-62m", "property": "optical response and colour of a metal", "method": {"name": "r²SCAN", "program": "dft", "known_error": "In our tests on 21 metals, its reflectance near 633 nm missed the measured one by 4 percentage points in the median, but by 19 to 28 in copper, TiN and AuAl₂, and in an earlier test by 38 in VN."}, "notes": ["The spectrum is that of independent particles, without local fields or spin–orbit coupling. The free electrons' damping isn't calculated, but taken as 0.1 eV. The transitions between bands are smeared by 0.1 eV, and their lifetimes, which would smooth peaks and dips, are left out.", "A reflectance is a flat surface's at normal incidence, and the colour is that of its mirror reflection in daylight. They and ε are means over polarisations. The film is free-standing and has that mean ε, and the sunlight is AM1.5G. The sphere is far smaller than the wavelength, and a value for a range is a mean over photon energy. The dip is the lowest clear local minimum from 390 to 750 nm, and its place is only rough.", "r²SCAN puts the filled d bands of Cu too high, so any transitions from them begin too low, in a true metal by some tenths of an eV. r²SCAN misplaces the f levels of La, so the transitions from or to them are unreliable.", "The lowest plasmon is taken as the first energy at which ε₁ rises through zero with an ε₂ under 2, or under 5 if that zero is sharp. The strongest peak of energy loss can lie far higher. Over 8 eV ε₁ often grazes zero, so the plasmon can be many eV wide, and another zero could have counted. Its energy hasn't been tested against measurement."], "values": {"unscreened_plasma_energy_of_free_electrons_eV": 2.54, "least_unscreened_plasma_energy_over_polarisations_eV": 2.14, "polarisation_of_plasmon_and_onset": "along c", "lowest_plasmon_eV": 12.03, "interband_onset_eV": null, "reflectance_percent": {"450 nm": 54, "550 nm": 59, "633 nm": 58, "650 nm": 58}, "permittivity_at_633_nm": {"ε1": -1.2, "ε2": 25}, "dip_in_reflectance": {"wavelength_nm": 730, "reflectance_percent": 56}, "interband_ε2": {"0.5 eV": 54, "0.75 eV": 40, "1 eV": 41, "1.25 eV": 39, "1.5 eV": 27, "2 eV": 25, "3 eV": 11, "5 eV": 6.7}, "plasmonic_quality_−ε1/ε2_at_633_nm": 0.05, "colour_CIELAB": {"L*": 81, "a*": -2, "b*": 5, "C*": 5}, "sunlight_absorbed_by_an_opaque_piece_percent": 41, "daylight_through_a_10_nm_film_percent": 20, "width_of_hyperbolic_range_eV": 0.0, "absorption_of_a_small_sphere_in_water_um2_per_um3": {"400 to 700 nm": 17, "700 to 1350 nm": 4.6}, "mean_interband_ε2_from_800_to_2500_nm": 39}, "structure": {"cell": {"a": 7.579, "c": 4.256}, "sites": [["La", "3f", 0.4183, 0, 0], ["Cu", "1a", 0, 0, 0], ["Cu", "2d", "1/3", "2/3", 0.5], ["In", "3g", 0.7598, 0, 0.5]], "relaxed_in": "r²SCAN", "starting_structure": "a calculated one from the Open Quantum Materials Database"}, "ground_state": {"method": "r²SCAN", "program": "dft", "energy_above_hull_meV_per_atom": 0, "magnetic_order": "none"}, "notes_on_the_results": {"notes": ["The free electrons' plasma energy is 2.54 eV (2.1 across c and 3.2 along c). The plasmon is given for light polarised along c, where the crystal conducts best. That polarisation's ε₁ first rises through zero at 0.90 eV, but with an ε₂ of 24 that is too damped to count as a plasmon. The lowest zero that is sharp, or has little loss, is the plasmon at 12.03 eV.", "For light polarised along c, the ε₂ of the transitions between bands is already over 1 at 0.3 eV, the lowest energy that is looked at, so no onset is given. A clear window, in which it stays under 1 just above the plasmon, is looked for only where the plasmon lies under 5 eV.", "At 633 nm, by axis, ε is 0.21 + 28i across c and −4.0 + 20i along c.", "The absorption of a small sphere of it in water has no strong, clear peak between 0.5 and 5 eV, but rises to 80 μm² per μm³ by 5 eV. The sphere's plasmon needs ε₁ near −3.5 and a small ε₂.", "From 2.58 eV to 3.31 eV, ε₁ is negative for one polarisation and positive for another, and that is the widest of several such stretches. But to count as hyperbolic it has to be larger in size than ε₂ in both, and no such range is 0.05 eV wide. Within that stretch it comes nearest at 3.08 eV, where ε is −4.1 + 10i across c and 2.4 + 11i along c."]}, "run_times": {"this_property": ["r²SCAN single point with independent-particle optics (9 atoms, 360 k-points, 96 empty bands): 23 min on 4 vCPUs (AMD EPYC)."]}}